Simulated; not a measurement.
{"title": "CH₃* + H* → CH₄(g), at two bonded surface atoms (Al–CH₃ and As–H) on GaAs(110)", "sort": "recombinative desorption", "process": "epitaxy on GaAs from the vapour, or its doping, pretreatment or contamination", "equation": "CH₃* + H* → CH₄(g)", "surface": "GaAs(110): unreconstructed, and the face of cleavage rather than the usual one of growth. It is clean but for the reacting site. The site is two bonded surface atoms (Al and As), of which the first bears CH₃ and the second H. In the equation, * marks a group on the surface.", "series": [{"series": "recombinative desorption, as the site's atoms change (reaction: CH₃* + H* → CH₄(g); crystal: GaAs; face: (110); cover of the other sites: none; site: two bonded surface atoms)", "what_changes": "the site's atoms", "here": "at two bonded surface atoms (Al–CH₃ and As–H)"}, {"series": "recombinative desorption, as the reaction changes (crystal: GaAs; face: (110); cover of the other sites: none; site: two bonded surface atoms; site's atoms: Al and As)", "what_changes": "the reaction", "here": "CH₃* + H* → CH₄(g), at two bonded surface atoms (Al–CH₃ and As–H)"}], "method": {"slab": "The slab has 5 atomic layers, and was built at the bulk's r²SCAN+rVV10 lattice constants. Its lowest layer is held, as is the underside's ending of H. The top's reconstruction and cover were chosen, and weren't tested against others. For this record DFT relaxed all but the 24 held atoms of the slab's 77 (AlGa₂₉As₃₀CH₁₆), in a periodic cell of 11.98 by 11.30 Å at 90° (1.35 nm²) that is 25 Å high.", "dft": "Plane-wave PAW DFT in our DFT code, with a cutoff of 510 eV (around which the plane waves fade out), a 2×2 mesh of k-points shifted from Γ by 0.5 and 0.5 of a step, Gaussian smearing of 0.02 eV and a dipole correction. Each gas is one molecule in a box, at the same cutoff. Structures were converged on r²SCAN+rVV10's own forces, to 0.03 eV/Å unless a doubt says otherwise, by our optimiser, in which a learned potential only chooses the next point. Each energy is then a single point with a search for lower electronic states, magnetic ones included. The values in HSE06-D3(BJ), rev-vdW-DF2, RPBE and ωB97M-V are such single points on r²SCAN+rVV10's structures, and not those methods' own minima or saddles. RPBE has no dispersion term, so can put a state that dispersion binds, as it does a large adsorbed molecule, far too high.", "search": "Paths were searched with the potential PET-MAD (PET-MAD-S 1.6, learned from r²SCAN without spin), with D3(BJ) added. From 1 choice of reacting atoms it relaxed 95 poses with the bonds half made, tried to climb from 1 of them to saddles, and drove the bonds from 10 other starts, and found 9 paths, repeats included. One of the lowest paths was then tried in DFT. Each saddle has a negative curvature in DFT, and was followed down on both sides. A lower path, or another reaction altogether, may exist.", "zero_point_terms": "They are harmonic, from the vibrations of 11 atoms at and around the reacting bonds, with all the others held. Each is for r²SCAN+rVV10's own states, and needn't suit a method whose value is between others.", "warnings": "The optimiser's points go through the program's interface for dynamics, which can warn of a trajectory's energy whenever the search jumps to an unrelated structure. A real change of electronic state at a given structure shows against its single point, and is then listed as a doubt."}, "known_errors": ["This sort of step missed our check against measurements. Against 6 measured barriers to the desorption of H₂ from Si, Ge and diamond, and of HCl and HBr from Ge, with zero-point terms added and the lowest of our mechanisms for each, r²SCAN+rVV10 was off by 0.33 eV on average (15% of their mean size), and too high in 4. On the same structures the error was 0.34 eV (15%) in HSE06-D3(BJ), 0.43 eV (19%) in rev-vdW-DF2, 0.49 eV (21%) in RPBE. Of 8 differences over 0.3 eV between those cases, r²SCAN+rVV10 had the right sign in 8, and was off by 0.63 eV (39%) on average. Most of the references rest on desorption peaks with an assumed prefactor, and are uncertain by about 15%. The largest misses, on diamond, are each for one mechanism. ", "In 94 random steps of this kind, a second search with two to four times the tries found a path more than 0.1 eV lower, or one with no barrier, in 6, where barriers averaged 1.0 eV. Six slower ones hadn't ended, and neither search can find a mechanism that wasn't among its routes.", "On our structures, mostly of non-metals, VASP's single points repeated 133 of r²SCAN+rVV10's barriers to 0.008 eV on average (1% of their mean size), and 159 reaction energies to 0.012 eV (1%). A finer k-mesh moved such values by under 0.01 eV on average (under 1%), and by 0.17 eV at most.", "Energies are electronic ones, extrapolated to no smearing, with no zero-point, thermal or entropy terms and no spin–orbit coupling. They hold for this slab and coverage, and the slab's size wasn't varied for this case."], "doubts": ["Some of these results are doubtful; see the notes after them."], "reacting_bonds": {"site_and_mechanism": "the two groups join and leave", "bonds_to_form": ["C74–H73"], "bonds_to_break": ["Al5–C74", "As2–H73"]}, "outcome": "One saddle was found on the path.", "values": [{"quantity": "barrier", "definition": "The energy of the saddle less that of the surface before the step. The path itself starts 0.54 eV above the latter, and no barrier between those two was calculated.", "eV": {"r²SCAN+rVV10": 1.42, "HSE06-D3(BJ)": 1.5, "rev-vdW-DF2": 1.34, "RPBE": 1.37, "ωB97M-V": 1.72}, "agreement": "The slab's 4 methods with dispersion span 0.38 eV, or 27% of r²SCAN+rVV10's value.", "zero_point_term_to_add_eV": {"r²SCAN+rVV10": -0.06}}, {"quantity": "reverse barrier", "definition": "The energy of the saddle less that of the path's end.", "eV": {"r²SCAN+rVV10": 1.5, "HSE06-D3(BJ)": 1.58, "rev-vdW-DF2": 1.49, "RPBE": 1.61, "ωB97M-V": 1.78}, "agreement": "The slab's 4 methods with dispersion span 0.29 eV, or 19% of r²SCAN+rVV10's value.", "zero_point_term_to_add_eV": {"r²SCAN+rVV10": -0.13}}, {"quantity": "reaction energy", "definition": "The energy of the products apart less that of the surface before the step. It's negative where the step releases energy. The surface after is the lowest of 2 relaxed forms.", "eV": {"r²SCAN+rVV10": 0.12, "HSE06-D3(BJ)": 0.18, "rev-vdW-DF2": 0.0, "RPBE": -0.39, "ωB97M-V": 0.19}, "agreement": "The slab's 4 methods with dispersion span 0.19 eV, or 158% of r²SCAN+rVV10's value. RPBE, without dispersion, has the opposite sign to r²SCAN+rVV10.", "zero_point_term_to_add_eV": {"r²SCAN+rVV10": 0.04}}, {"quantity": "reaction energy before anything leaves", "definition": "The energy of the path's end less that of the surface before the step.", "eV": {"r²SCAN+rVV10": -0.07, "HSE06-D3(BJ)": -0.07, "rev-vdW-DF2": -0.15, "RPBE": -0.24, "ωB97M-V": -0.06}, "agreement": "The slab's 4 methods with dispersion agree on the sign, and span 0.09 eV. RPBE, without dispersion, has the same sign as r²SCAN+rVV10.", "zero_point_term_to_add_eV": {"r²SCAN+rVV10": 0.07}}, {"quantity": "desorption energy of what leaves", "definition": "The energy of the products apart less that of the path's end. It includes the surface's relaxation afterwards, and no barrier to it was searched for.", "eV": {"r²SCAN+rVV10": 0.2, "HSE06-D3(BJ)": 0.25, "rev-vdW-DF2": 0.15, "RPBE": -0.15, "ωB97M-V": 0.25}, "agreement": "The slab's 4 methods with dispersion agree on the sign, and span 0.10 eV, or 50% of r²SCAN+rVV10's value. RPBE, without dispersion, has the opposite sign to r²SCAN+rVV10.", "zero_point_term_to_add_eV": {"r²SCAN+rVV10": -0.02}}], "rate_constants": {"about": "log₁₀ of rates in s⁻¹ over one saddle at one site, by harmonic transition-state theory. Each takes its method's energies, and r²SCAN+rVV10's quantum vibrations of the atoms that the zero-point terms cover, with those under 50 cm⁻¹ raised to that. The spread is that of the methods with dispersion. It isn't the whole error, since tunnelling, other paths, anharmonic motion and the other atoms' entropy are left out. None is given where a barrier is too low for the theory, or from a molecule that the method binds by under 3kT. They haven't been checked against measurements, and aren't rates of growth or etching.", "tables": [{"of": "From the surface before the step over the saddle.", "rates": [{"celsius": 400, "log10_per_second": {"r²SCAN+rVV10": 2.6, "HSE06-D3(BJ)": 2.0, "rev-vdW-DF2": 3.2, "RPBE": 3.0, "ωB97M-V": 0.4}, "spread_in_decades": 2.8}, {"celsius": 550, "log10_per_second": {"r²SCAN+rVV10": 4.5, "HSE06-D3(BJ)": 4.0, "rev-vdW-DF2": 5.0, "RPBE": 4.9, "ωB97M-V": 2.7}, "spread_in_decades": 2.3}, {"celsius": 700, "log10_per_second": {"r²SCAN+rVV10": 5.8, "HSE06-D3(BJ)": 5.4, "rev-vdW-DF2": 6.2, "RPBE": 6.1, "ωB97M-V": 4.3}, "spread_in_decades": 1.9}]}, {"of": "Backwards from the path's end over the saddle. The molecule can desorb instead, so this doesn't rank gases by how readily they react.", "rates": [{"celsius": 400, "log10_per_second": {"r²SCAN+rVV10": null, "HSE06-D3(BJ)": 0.1, "rev-vdW-DF2": null, "RPBE": null, "ωB97M-V": -1.4}}, {"celsius": 550, "log10_per_second": {"r²SCAN+rVV10": null, "HSE06-D3(BJ)": 2.1, "rev-vdW-DF2": null, "RPBE": null, "ωB97M-V": 0.8}}]}]}, "states": {"about": "All of these are r²SCAN+rVV10's, unless a key names another method. An atom's number is its place in the cell, and a bonded neighbour is any atom within about 1.3 times the sum of the covalent radii, which at a saddle can be a mere contact. Energies count from the surface before the step, with any arriving gas far away. An imaginary wavenumber is from DFT's curvature along a direction that the optimiser's model gave, so its size is a lower limit. Stiff vibrations are the harmonic ones above 1300 cm⁻¹, of the atoms around the reacting bonds alone. A slab's gap and edges are those of the whole thin slab at its k-points, surface states and underside included, so they aren't the material's own. Those points omit Γ, so they can overstate even the slab's gap, and serve only to compare states. Where a molecule has no bound empty level, its LUMO is a state of its box. The dipole is the whole cell's, and is positive where its positive end is on top.", "in_order": [{"state": "the surface before the step", "is": "a minimum", "energy_eV": 0.0, "lengths_Å": {"C74–H73": 4.06, "Al5–C74": 1.95, "As2–H73": 1.51}, "stiff_vibrations_per_cm": [1438, 1440, 2191, 3005, 3082, 3092], "bonded_neighbours_Å": {"As2": "H73 1.51, Ga4 2.43, Ga14 2.46, Al5 2.55", "Al5": "C74 1.95, As3 2.46, As17 2.49, As2 2.55", "H73": "As2 1.51", "C74": "H75 1.09, H77 1.09, H76 1.09, Al5 1.95"}, "bader_charges_e": {"As2": -0.53, "Al5": 2.18, "H73": -0.21, "C74": -0.75}, "gap_eV": {"r²SCAN+rVV10": 1.79, "HSE06-D3(BJ)": 2.19}, "band_edges_from_the_vacuum_eV": {"r²SCAN+rVV10": {"highest_filled": -5.4, "lowest_empty": -3.61}, "HSE06-D3(BJ)": {"highest_filled": -5.59, "lowest_empty": -3.4}}, "dipole_e_Å": -0.07}, {"state": "the path's start", "is": "a minimum", "energy_eV": 0.54, "lengths_Å": {"C74–H73": 3.22, "Al5–C74": 1.95, "As2–H73": 1.56}, "other_bonds_since_the_reactants": "Al5–H73 formed"}, {"state": "the saddle", "is": "a saddle", "energy_eV": 1.42, "lengths_Å": {"C74–H73": 1.61, "Al5–C74": 2.07, "As2–H73": 1.79}, "angles_deg": {"Al5–C74–H73": 54, "As2–H73–C74": 168}, "imaginary_wavenumber_per_cm": 986, "stiff_vibrations_per_cm": [1424, 1435, 1535, 2953, 3068, 3126], "bonded_neighbours_Å": {"As2": "H73 1.79, Ga4 2.42, Ga14 2.48, Al5 2.72", "Al5": "H73 1.72, C74 2.07, As3 2.42, As17 2.43, As2 2.72", "H73": "Al5 1.72, As2 1.79", "C74": "H76 1.09, H75 1.09, H77 1.10, Al5 2.07"}, "bader_charges_e": {"As2": -0.67, "Al5": 2.13, "H73": -0.12, "C74": -0.62}, "gap_eV": {"r²SCAN+rVV10": 1.8, "HSE06-D3(BJ)": 2.19}, "dipole_e_Å": -0.02}, {"state": "the path's end", "is": "a minimum", "energy_eV": -0.07, "lengths_Å": {"C74–H73": 1.09, "Al5–C74": 3.09, "As2–H73": 3.13}, "stiff_vibrations_per_cm": [1319, 1337, 1545, 1547, 2998, 3092, 3122, 3155], "bonded_neighbours_Å": {"As2": "Ga4 2.41, Ga14 2.46, Al5 2.42", "Al5": "As17 2.42, As3 2.42, As2 2.42", "H73": "C74 1.09", "C74": "H76 1.09, H75 1.09, H73 1.09, H77 1.09"}, "bader_charges_e": {"As2": -1.08, "Al5": 1.98, "H73": -0.01, "C74": -0.03}, "gap_eV": {"r²SCAN+rVV10": 1.76, "HSE06-D3(BJ)": 2.14}, "dipole_e_Å": 0.01}, {"state": "the surface after the step", "is": "a minimum", "bonded_neighbours_Å": {"As2": "Ga4 2.41, Ga14 2.47, Al5 2.42", "Al5": "As17 2.41, As2 2.42, As3 2.42"}, "bader_charges_e": {"As2": -1.08, "Al5": 1.95}, "gap_eV": {"r²SCAN+rVV10": 1.74, "HSE06-D3(BJ)": 2.12}, "band_edges_from_the_vacuum_eV": {"r²SCAN+rVV10": {"highest_filled": -5.48, "lowest_empty": -3.74}, "HSE06-D3(BJ)": {"highest_filled": -5.66, "lowest_empty": -3.54}}, "dipole_e_Å": -0.11}, {"state": "the leaving gas", "is": "a molecule of CH₄", "lengths_Å": {"C74–H73": 1.09}, "bonded_neighbours_Å": {"H73": "C74 1.09", "C74": "H77 1.09, H75 1.09, H73 1.09, H76 1.09"}, "bader_charges_e": {"H73": -0.01, "C74": 0.02}, "homo_lumo_gap_eV": {"r²SCAN+rVV10": 9.73, "HSE06-D3(BJ)": 10.18}}]}, "structures": {"about": "Positions in Å of the reacting groups and the atoms that hold them, with the vacuum along +z. The slab is periodic in its plane, so two bonded atoms may be printed a cell apart. The minima and saddles are r²SCAN+rVV10's.", "the path's start": "As2 3.95 1.24 15.34; As3 7.99 1.11 15.50; Ga4 1.85 2.35 14.81; Al5 6.28 2.85 15.39; Ga14 3.96 -0.10 13.26; As17 6.04 4.15 13.30; H73 4.60 2.36 14.46; C74 5.88 3.77 17.05; H75 4.93 4.30 17.02; H76 5.85 3.05 17.88; H77 6.66 4.51 17.28", "the saddle": "As2 3.91 1.08 15.52; As3 7.99 1.09 15.50; Ga4 1.93 2.30 14.84; Al5 6.14 2.59 15.11; Ga14 4.03 -0.02 13.30; As17 5.98 4.13 13.25; H73 4.76 2.53 16.13; C74 5.71 3.60 16.86; H75 4.81 4.20 17.01; H76 5.92 3.01 17.75; H77 6.53 4.33 16.72", "the path's end": "As2 3.98 1.14 15.48; As3 7.99 1.14 15.49; Ga4 1.99 2.34 14.82; Al5 5.99 2.36 14.88; Ga14 3.99 -0.05 13.33; As17 5.99 4.16 13.27; H73 5.17 3.40 17.29; C74 6.07 3.98 17.51; H75 5.77 4.90 18.00; H76 6.73 3.40 18.16; H77 6.61 4.26 16.60"}, "notes_on_the_results": {"doubts": ["The path's start lies 0.54 eV above the surface before the step. No path up to it was converged, so a higher saddle may lie there."]}, "run_times": ["relaxations with the learned potential PET-MAD and D3(BJ) (77 atoms): 21 s on 8 vCPUs (AMD EPYC).", "search for the step's paths with the learned potential PET-MAD and D3(BJ) (77 atoms): 1,094 s on 16 vCPUs (AMD EPYC).", "r²SCAN+rVV10 relaxation in our DFT code, with the learned potential PET-MAD choosing the steps, 3 runs (72 to 77 atoms): 97 to 167 s each on 16 vCPUs (AMD EPYC, Intel Xeon).", "r²SCAN+rVV10 single point in our DFT code, with a search for lower electronic states, 7 runs (72 to 77 atoms): 115 to 388 s each on 16 vCPUs (AMD EPYC, AMD EPYC 9755, Intel Xeon).", "r²SCAN+rVV10 search for saddles and their ends in our DFT code, with the learned potential PET-MAD choosing the steps (77 atoms): 1,200 s on 16 vCPUs (Intel Xeon).", "r²SCAN+rVV10 relaxation of a molecule in our DFT code, with the learned potential PET-MAD choosing the steps (5 atoms): 20 s on 8 vCPUs (AMD EPYC).", "r²SCAN+rVV10 single point of a molecule in our DFT code, with a search for lower electronic states (5 atoms): 20 s on 8 vCPUs (AMD EPYC).", "rev-vdW-DF2 single point of a molecule in our DFT code, with a search for lower electronic states (5 atoms): 18 s on 8 vCPUs (Intel Xeon).", "RPBE single point of a molecule in our DFT code, with a search for lower electronic states (5 atoms): 11 s on 8 vCPUs (Intel Xeon).", "HSE06-D3(BJ) single point of a molecule in our DFT code, with a search for lower electronic states (5 atoms): 17 s on 8 vCPUs (AMD EPYC 9755).", "ωB97M-V single point of a molecule in our DFT code, with a search for lower electronic states (5 atoms): 53 s on 8 vCPUs (Intel Xeon).", "rev-vdW-DF2 single point in our DFT code, with a search for lower electronic states (77 atoms): 136 s on 16 vCPUs (Intel Xeon).", "RPBE single point in our DFT code, with a search for lower electronic states (77 atoms): 103 s on 16 vCPUs (AMD EPYC).", "HSE06-D3(BJ) single point in our DFT code, with a search for lower electronic states (77 atoms): 1,260 s on 16 vCPUs (AMD EPYC).", "ωB97M-V single point in our DFT code, with a search for lower electronic states (77 atoms): 3,115 s on 16 vCPUs (Intel Xeon 6975P-C).", "rev-vdW-DF2 single points on 3 structures in our DFT code, with a search for lower electronic states (77 atoms): 370 s on 16 vCPUs (Intel Xeon).", "RPBE single points on 3 structures in our DFT code, with a search for lower electronic states (77 atoms): 217 s on 16 vCPUs (AMD EPYC).", "HSE06-D3(BJ) single points on 3 structures in our DFT code, with a search for lower electronic states (77 atoms): 2,797 s on 16 vCPUs (Intel Xeon 6975P-C).", "ωB97M-V single points on 3 structures in our DFT code, with a search for lower electronic states (77 atoms): 20,314 s on 16 vCPUs (Intel Xeon).", "r²SCAN+rVV10 force constants by finite differences in our DFT code, 4 runs (72 to 77 atoms): 809 to 1,709 s each on 16 vCPUs (AMD EPYC, Intel Xeon).", "r²SCAN+rVV10 force constants by finite differences in our DFT code (5 atoms): 87 s on 8 vCPUs (Intel Xeon)."]}